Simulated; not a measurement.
{"formula": "Li2TeS3", "space_group": "P2_1/c", "property": "electronic permittivity and Born charges", "method": {"name": "HSE06 perturbation theory, with the ions held, on the structure from r²SCAN", "program": "dft", "known_error": "In our tests of HSE06 on 19 crystals without moments, the electronic permittivity was typically 2% from the measured one, and at worst 35% too low."}, "notes": ["The indices and the reflectance, at normal incidence, hold well below the gap and above the vibrations, and the polarisability is by Clausius and Mossotti's relation. A single permittivity is a mean over directions, and the single index and the reflectance follow from the mean electronic permittivity. The principal indices are listed lowest first, and the birefringence is their spread.", "Tensors have x along a and y in the plane of a and b, and a Born tensor is that of the atom at its site's listed position, with a row for each direction of the field. An element's sites are numbered in the structure's order.", "The structure's stability wasn't tested in HSE06.", "The values leave out spin–orbit coupling.", "The remaining notes are on the crystal's structure and ground state.", "The gap in r²SCAN is typically 20 to 30% too narrow, by our tests."], "caution": "Some of these results are doubtful; see the notes after them.", "structure": {"cell": {"a": 5.434, "b": 11.554, "c": 7.893, "beta": 91.65}, "sites": [["Li", "4e", 0.2357, 0.0862, 0.37], ["Li", "4e", 0.258, 0.7273, 0.3548], ["Te", "4e", 0.2837, 0.0874, 0.8172], ["S", "4e", 0.2294, 0.2445, 0.6238], ["S", "4e", 0.2561, 0.5718, 0.1303], ["S", "4e", 0.2826, 0.599, 0.6368]], "relaxed_in": "r²SCAN", "starting_structure": "a calculated one from the Materials Project"}, "values": {"electronic_permittivity": 6.42, "refractive_index": 2.53, "principal_refractive_indices": [2.377, 2.498, 2.712], "birefringence": 0.335, "reflectance_below_the_gap": 0.188, "electronic_polarisability_Å3_per_formula_unit": 19.0, "electronic_permittivity_tensor": [[7.0, 0, 0.7], [0, 6.24, 0], [0.7, 0, 6.01]], "born_charges_e": [{"site": "Li1", "mean": 1.19, "tensor": [[1.22, -0.09, -0.08], [-0.01, 1.08, -0.06], [-0.03, 0.02, 1.29]]}, {"site": "Li2", "mean": 1.3, "tensor": [[1.23, 0.01, -0.01], [-0.01, 1.5, 0.18], [0, -0.12, 1.16]]}, {"site": "Te", "mean": 3.11, "tensor": [[2.86, -0.11, 0.9], [-0.43, 3.4, 0.24], [0.73, -0.28, 3.05]]}, {"site": "S1", "mean": -1.92, "tensor": [[-1.4, 0.35, -0.35], [0.16, -2.33, 0.6], [-0.17, 0.79, -2.03]]}, {"site": "S2", "mean": -1.62, "tensor": [[-1.14, 0.23, -0.23], [-0.06, -2.03, 0.86], [0.06, 0.51, -1.69]]}, {"site": "S3", "mean": -2.05, "tensor": [[-2.77, 0.13, -0.24], [-0.11, -1.62, -0.19], [-0.59, -0.32, -1.77]]}]}, "ground_state": {"method": "r²SCAN", "program": "dft", "energy_above_hull_meV_per_atom": 0, "magnetic_order": "none"}, "notes_on_the_results": {"notes": ["Those differ slightly, which adds to the error of any difference between the runs, and can by itself fail a check.", "The field's first k-mesh was too coarse, so HSE06's response is from a finer one.", "Where the gap without exact exchange is narrow or closed, as it is here, HSE06's electronic permittivity can be far off."]}, "run_times": {"this_property": ["HSE06 single point (24 atoms, 16 k-points): 29 s on 16 vCPUs (AMD EPYC).", "HSE06 DFPT permittivity and Born charges with their ground state (24 atoms, 16 k-points): 18 min on 32 vCPUs (Intel Xeon).", "r²SCAN DFPT permittivity and Born charges with their ground state (24 atoms, 16 k-points): 1.7 min on 16 vCPUs (AMD EPYC).", "r²SCAN DFPT permittivity and Born charges with their ground state (24 atoms, 48 k-points, 192-point k-mesh for the density and further k-points of its own for the field's response): 2.4 min on 16 vCPUs (AMD EPYC).", "HSE06 DFPT permittivity and Born charges with their ground state (24 atoms, 84 k-points, further k-points of its own for the field's response): 19 min on 32 vCPUs (AMD EPYC).", "Together these used 21 vCPU-hours."]}}